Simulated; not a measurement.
{"formula": "NaGdTiO4", "space_group": "P4/nmm", "property": "effective masses", "method": {"name": "r²SCAN without spin–orbit coupling or phonons, as the bare bands' conductivity masses, averaged over each edge's carriers at 300 K", "program": "The DFT code and BoltzTraP2 26.3.1", "known_error": "We have no test on magnets or on bands as narrow as its holes', whose masses depend strongly on the functional, and whose real carriers often hop as small polarons."}, "notes": ["A carrier's mass is the harmonic mean over directions.", "The distance to the next band is the least at one k-point, among the states within 0.1 eV of the edge.", "Spin–orbit coupling on its heavy atoms can change the masses markedly.", "The moments are held in their order, which a real crystal may have lost at 300 K. Another order, even of nearly the same energy, can halve or double a heavy mass.", "Values are capped at 50 mₑ. A heavier mass is only rough, and the interpolation's noise can make it far too light.", "The remaining notes are on the crystal's structure and ground state.", "A real form can lie above another if it is made at high pressure or temperature. DFT can also misrank two forms, as r²SCAN puts rutile above anatase, and hcp Co above bcc.", "The gap in r²SCAN is typically 20 to 30% too narrow, by our tests.", "r²SCAN can choose the wrong magnetic order, or give one to a crystal that really has none."], "caution": "Some of these results are doubtful; see the notes after them.", "values": {"electron_mass_mₑ": 0.92, "electron_masses_by_direction_mₑ": {"in the ab plane": 0.61, "along c": "over 50"}, "electron_density_of_states_mass_mₑ": 2.1, "effective_density_of_conduction_states_at_300_K_per_cm3": 7.4e+19, "conduction_bottom_at": "Γ", "distance_to_the_next_conduction_band_of_its_spin_eV": 0.02, "hole_mass_mₑ": 3.6, "hole_masses_by_direction_mₑ": {"in the ab plane": 2.5, "along c": 44}, "hole_density_of_states_mass_mₑ": 8.2, "effective_density_of_valence_states_at_300_K_per_cm3": 5.9e+20, "valence_top_at": "A", "distance_to_the_next_valence_band_of_its_spin_eV": 0.0}, "structure": {"origin_choice": 2, "cell": {"a": 3.7, "c": 12.826}, "sites": [["Na", "2c", 0.25, 0.25, 0.0828], ["Gd", "2c", 0.25, 0.25, 0.3939], ["Ti", "2c", 0.25, 0.25, 0.7678], ["O", "2c", 0.25, 0.25, 0.5672], ["O", "2c", 0.25, 0.25, 0.9044], ["O", "4f", 0.75, 0.25, 0.2709]], "relaxed_in": "r²SCAN", "starting_structure": "a calculated one from the Materials Project"}, "ground_state": {"method": "r²SCAN", "program": "dft", "energy_above_hull_meV_per_atom": 21, "magnetic_order": "antiferromagnetic"}, "notes_on_the_results": {"notes": ["Electrons, whose edge lies at Γ: 0.61 mₑ in the ab plane and over 96000 along c, with a harmonic mean of 0.92. Their density-of-states mass, with all bands and valleys, is 2.06 mₑ. At the edge's own wavevector, the next band of its spin lies 0.02 eV higher. Among the states within 0.1 eV of the edge, that vertical distance is no smaller.", "HSE06 puts the valence top at Γ, so the holes' masses may differ from these.", "The remaining notes are on the crystal's structure and ground state.", "Another structure of this formula, one from the Materials Project in space group Pbcm, lies 7 meV per atom below the crystal."]}, "run_times": {"this_property": ["r²SCAN single point with band energies, 6 runs (14 atoms, 196 k-points, spin-polarised): from 15 s (bands at 44 k-points) to 48 s (bands at 320 k-points) on 16 vCPUs (AMD EPYC), summing to 3.0 min.", "r²SCAN single point with band energies (14 atoms, 196 k-points, bands at 2 k-points, spin-polarised): 32 s on 4 vCPUs (AMD EPYC).", "BoltzTraP2, band interpolation and Boltzmann transport (14 atoms, 14 bands, 570 irreducible k-points): 27 s on 4 vCPUs (AMD EPYC).", "Together these used 51 vCPU-minutes."]}}